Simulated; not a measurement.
{"formula": "MgAl2S4", "space_group": "R-3m", "property": "spin–orbit splittings at the band edges", "method": {"name": "r²SCAN with spin–orbit coupling", "program": "dft", "known_error": "In our tests on 11 semiconductors with no atom heavier than tellurium, r²SCAN's split-off energies were typically 5% under the measured ones (in Carrier and Wei, arXiv:cond-mat/0403409), while its gaps are usually too narrow, and its spin splittings have had only one test against measurement (Sakano et al., arXiv:1205.3005)."}, "notes": ["The bands, and so the gap, were made self-consistent with spin–orbit coupling, with no atom moved.", "The crystal has an inversion, which with time reversal keeps every level twofold, so no band's spins are split.", "Coordinates of k are in the reciprocal axes of the conventional cell.", "The remaining notes are on the crystal's structure and ground state.", "The gap in r²SCAN+rVV10 is typically 20 to 30% too narrow, by our tests."], "structure": {"cell": {"a": 3.685, "c": 36.643}, "sites": [["Mg", "3a", 0, 0, 0], ["Al", "6c", 0, 0, 0.2369], ["S", "6c", 0, 0, 0.1224], ["S", "6c", 0, 0, 0.2957]], "relaxed_in": "r²SCAN+rVV10", "starting_structure": "a calculated one from the Materials Project"}, "values": {"r²SCAN_gap_without_the_coupling_eV": 2.49, "r²SCAN_gap_with_the_coupling_eV": 2.46, "valence_top_at": "Γ", "conduction_bottom_at": "zone-boundary point k = (0.5, 0, 0.5)", "valence_spin_splitting_meV": 0, "valence_spin_splitting_coefficient_α_eV_Å": 0, "conduction_spin_splitting_meV": 0, "conduction_spin_splitting_coefficient_α_eV_Å": 0}, "measured": ["Measured on MgAl2S4 (Pnma): band gap 4.14 eV (single crystal, 300 K, optical energy gap)."], "ground_state": {"method": "r²SCAN+rVV10", "program": "dft", "energy_above_hull_meV_per_atom": 38, "magnetic_order": "none"}, "notes_on_the_results": {"notes": ["Without the coupling, neither edge is a threefold level that lies clear of the other bands, so no split-off energy is given.", "The remaining notes are on the crystal's structure and ground state.", "The crystal lies 38 meV per atom above another structure of this formula, a measured one (COD 1536643) in space group Pnma."]}, "run_times": {"this_property": ["r²SCAN single point, 2 runs (7 atoms): 4 s (100 k-points) and 5 s (256 k-points) on 4 vCPUs (AMD EPYC).", "r²SCAN single point with band energies, 2 runs (7 atoms, 100 k-points): 4 s (bands at 19 k-points) and 5 s (bands at 59 k-points) on 4 vCPUs (AMD EPYC).", "r²SCAN+SOC single point with band energies (7 atoms, 100 k-points, with a search for the band edges over many further k-points): 6 s on 16 vCPUs (AMD EPYC).", "Together these used 2.8 vCPU-minutes."]}}